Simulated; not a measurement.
{"formula": "LaI4", "space_group": "P-1", "property": "Bader charges", "method": {"name": "r²SCAN+rVV10, with Bader's analysis of the density", "program": "our DFT code", "known_error": "In our tests on over 100 crystals, our DFT code's and VASP's mean charges of an element differed by 0.01 e in the median, and by about 0.3 e at most, in perchlorates, where our DFT code's match a calculation with all the electrons."}, "notes": ["Sites are numbered by element in the order of the structure's list, and are given only where an element's atoms differ by 0.05 e or more.", "A Bader charge is not an oxidation state: in a salt it's usually smaller, and in an alloy it also counts how the atoms share the space.", "Our own script averages the atoms' charges, and gives any maximum of the density on a bond between two like atoms of a non-metal or metalloid to those atoms.", "The values leave out spin–orbit coupling.", "The remaining notes are on the crystal's structure and ground state.", "The gap of a halide in r²SCAN+rVV10 is typically 25 to 35% too narrow, by our tests.", "With spin–orbit coupling a gap in r²SCAN+rVV10 is usually too narrow, so it needn't be nearer the real one than the gap without."], "structure": {"cell": {"a": 7.796, "b": 8.376, "c": 8.151, "alpha": 67.99, "beta": 69.75, "gamma": 62.86}, "sites": [["La", "2i", 0.1519, 0.1961, 0.0038], ["I", "2i", 0.0881, 0.5813, 0.6785], ["I", "2i", 0.1548, 0.0005, 0.7406], ["I", "2i", 0.3253, 0.4704, 0.1154], ["I", "2i", 0.4174, 0.8584, 0.2594]], "relaxed_in": "r²SCAN+rVV10", "starting_structure": "a calculated one from the Open Quantum Materials Database"}, "values": {"mean_charges_e": {"La": 1.86, "I": -0.46}, "charges_of_unlike_sites_e": {"I1": -0.49, "I2": -0.61, "I3": -0.15, "I4": -0.61}, "mean_basin_volumes_Å3": {"La": 22.6, "I": 47.0}}, "ground_state": {"method": "r²SCAN+rVV10", "program": "our DFT code", "energy_above_hull_meV_per_atom": 32, "magnetic_order": "none"}, "run_times": {"this_property": ["Our DFT code, r²SCAN+rVV10 single point with Bader charges (10 atoms, 100 k-points): 26 s on 16 vCPUs (Intel Xeon)."]}}